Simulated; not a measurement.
{"formula": "Co4PdSe8", "space_group": "F-43m", "property": "plasma frequency and Fermi velocity", "method": {"name": "r²SCAN", "program": "The DFT code and BoltzTraP2 26.3.1", "known_error": "In our tests on 28 metals, its plasma frequencies missed the measured ones by 13% in the median and were mostly too high, most of all in the magnets Fe and FeSn, at 1.7 and 2.6 times the measured."}, "notes": ["BoltzTraP2 interpolated the bands from 511 irreducible k-points. The sums over the Fermi surface are at 300 K, without spin–orbit coupling. The plasma frequency is Drude's, unscreened. All electrons are taken to have one mean free path λ, which isn't calculated. Correlations that make electrons heavier are left out."], "structure": {"cell": {"a": 9.973}, "sites": [["Co", "16e", 0.3785, 0.3785, 0.3785], ["Pd", "4a", 0, 0, 0], ["Se", "16e", 0.1394, 0.1394, 0.1394], ["Se", "16e", 0.6132, 0.6132, 0.6132]], "relaxed_in": "r²SCAN", "starting_structure": "a calculated one from the Alexandria database"}, "values": {"plasma_frequency_eV": 2.25, "rms_fermi_velocity_1e5_m_per_s": 3.07, "resistivity_times_mean_free_path_1e-16_ohm_m2": 35.0}, "ground_state": {"method": "r²SCAN", "program": "dft", "energy_above_hull_meV_per_atom": 32, "magnetic_order": "none"}, "notes_on_the_results": {"notes": ["On their own k-mesh, these sums have 0.39 states per eV and atom at the Fermi level."]}, "run_times": {"this_property": ["r²SCAN single point with band energies, 2 runs (13 atoms, 6×6×6 k-mesh): 27 s (bands at 20 k-points) and 33 s (bands at 45 k-points) on 4 vCPUs.", "r²SCAN single point with band energies, 7 runs (13 atoms, 6×6×6 k-mesh): from 16 s (bands at 84 k-points) to 55 s (bands at 511 k-points) on 16 vCPUs (AMD EPYC), summing to 4.7 min.", "BoltzTraP2, band interpolation and Boltzmann transport, 5 runs (13 atoms, 5 bands): from 4 s (20 irreducible k-points) to 8 s (511 irreducible k-points) on 4 vCPUs (AMD EPYC), summing to 25 s.", "Together these used 81 vCPU-minutes."]}}